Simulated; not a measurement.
{"formula": "Li2Hg(HF2)F4", "space_group": "C2/m", "property": "orbital make-up of the electronic states", "method": {"name": "r²SCAN, with Löwdin's projections of the states", "program": "our DFT code", "known_error": "In our tests on 61 crystals, our DFT code and VASP agreed within 0.05 eV on a centre and 1 point on a share nine times in ten, but another choice of orbitals often changes a share by 10 to 60% of itself, and typically moves a centre by 0.1 eV, or by 0.3 for an early metal's d and 0.7 for a metal's p."}, "notes": ["Our DFT code projects the states on free atoms' orbitals, made orthogonal by Löwdin's method, and our own script averages over energy, so counts and shares are approximate.", "A shell's centre is the mean energy of the middle 80% of its filled states, over all its element's atoms, and its marks are the means around their 10% and 90% points. Its count includes its share of the bonds, so a formally empty shell has one too.", "What a shell has below the lowest energy that is counted, as in the 2s bands of N, O and F, is left out, so its count can be short.", "Energies are from the valence-band top, and states are counted down to −12 eV, or −17 for Hg 5d. A shell may have gaps between its marks, so its centre is a mean and needn't be a level. Weight in a distant band can pull a mark far out, and the centre too.", "The shares of the highest filled and the lowest empty state are means over any states that are degenerate with them. Those within 0.3 eV can differ, since a flatter band nearby can outweigh that state.", "The rest of the states lies in shells that aren't named, such as most elements' outer s, or in no orbital, as between the atoms. Most metals' empty p shells aren't projected on, so their neighbours' counts and shares take in part of that weight.", "These states are calculated without spin–orbit coupling, which would split Hg 5d.", "The remaining notes are on the crystal's structure and ground state.", "r²SCAN can choose the wrong magnetic order, or give one to a crystal that really has none."], "values": {"filled_shells": {"Hg 5d": {"electrons_per_atom": 9.5, "centre_eV": -5.05, "lower_mark_eV": -6.4, "upper_mark_eV": -1.7}, "H 1s": {"electrons_per_atom": 0.3, "centre_eV": -6.38, "lower_mark_eV": -6.5, "upper_mark_eV": -5.6}, "F 2p": {"electrons_per_atom": 5.7, "centre_eV": -2.42, "lower_mark_eV": -5.2, "upper_mark_eV": -1.3}}, "shares_within_0.3_eV_of_the_valence_band_top_percent": {"F 2p": 66, "Hg 5d": 32, "the rest": 2}, "shares_within_0.3_eV_of_the_conduction_band_bottom_percent": {"F 2p": 64, "Hg 5d": 34, "the rest": 2}, "shares_of_the_highest_filled_state_percent": {"F 2p": 67, "Hg 5d": 31, "the rest": 2}, "shares_of_the_lowest_empty_state_percent": {"F 2p": 63, "Hg 5d": 34, "the rest": 3}}, "structure": {"cell": {"a": 5.577, "b": 8.569, "c": 4.517, "beta": 95.95}, "sites": [["Li", "4g", 0, 0.3308, 0], ["Hg", "2c", 0, 0, 0.5], ["H", "2d", 0, 0.5, 0.5], ["F", "4i", 0.4019, 0, 0.267], ["F", "8j", 0.1626, 0.1696, 0.7752]], "relaxed_in": "r²SCAN", "starting_structure": "a calculated one from the Alexandria database"}, "ground_state": {"method": "r²SCAN", "program": "our DFT code", "energy_above_hull_meV_per_atom": 4, "magnetic_order": "antiferromagnetic"}, "notes_on_the_results": {"notes": ["The remaining notes are on the crystal's structure and ground state.", "At its size, the gap in r²SCAN is typically 20 to 40% too narrow, by our tests, and can be under half the real one."]}, "run_times": {"this_property": ["Our DFT code, r²SCAN single point with density of states (20 atoms, 196 k-points, 1,008-point k-mesh for the density of states, spin-polarised): 60 s on 16 vCPUs (Intel Xeon)."]}}